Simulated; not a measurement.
{"material": "amorphous SiO₂/largely crystalline HfO₂ with an oxide layer of Pm, at 3.6×10¹⁴ cations/cm²", "family": "thinner and thicker dipole layers between amorphous silica and largely crystalline hafnia", "design": {"dopant": "Pm", "codopant": null, "share": 50, "cations": 4}, "added_cations_1e14_per_cm2": {"Pm": 3.63}, "method": "Learned potentials made this structure. NEP89 quenched the two films, and PET-MAD relaxed them, and then, with every mass set to 25 u, melted the middle of the stack at 5000 K, held it at 3200 K for 4.5 ps, cooled it to 1400 K in 9 ps and then to 100 K, and relaxed it. r²SCAN in our DFT code at 500 eV (PAW, Γ point, dipole correction) then relaxed it for up to 12 steps, towards 0.12 eV/Å. Atoms tagged 0 stayed where the potentials put them, and those tagged 2 moved as one body. The undoped stacks' and crystalline oxides' values were calculated beforehand in our DFT code, with the same PAW files. A threshold shift is the vacuum step of a blank, which is the same stack with a layer of HfO₂, less this stack's. The learned potential is poor for open 4f shells, so it melted La in place of Pm, and only the DFT relaxation tells the two apart. There Pm is trivalent, with its 4f electrons held in the core, so their levels are left out of the gap. The blank's layer has as many cations as this one. What HSE06 adds to the blank is taken from a blank with eight. No cell was tested for whether bonds still join the silica to the hafnia.", "check_against_measurements": "At this dose the method failed its check. With La, Al and Y, mean shifts from the blank were 0.165 V off, where predicting no shift gives 0.166, though the three came out in the measured order. From the stack with no layer, which wasn't the check's zero, they were 0.05 V off. The measured values were interpolated or scaled from other doses, and the other elements and quantities are unchecked at this one. No measured shift was compared for Pm.", "limits": "There is no silicon channel, gate metal or fixed charge, and the layer was put at the interface by hand. The potentials have no explicit long-range electrostatics. PET-MAD's energies favour large dipoles more than r²SCAN's do, so it probably exaggerates differences between layers. The slab's free faces can set its gap. The melt's height is fixed by an assumed volume for each oxide, which the added thickness mostly repeats.", "note": "This is one small glass. Its step scatters from glass to glass by 0.6 to 1.2 V, depending on the layer, so only the mean of many is a prediction. A state's shares are as our DFT code divides it among the atoms, and another division would give other shares.", "caution": "Some of these results are doubtful; see the notes after them.", "zero_of_the_shifts": "The blank only adds HfO₂ to HfO₂, which should shift nothing, yet its vacuum step lies 0.21 ± 0.05 V from that of the stack with no layer, for an unknown cause. So the zero of these shifts is unsure by about that much, and those from the blank were mostly more negative than the measured ones.", "threshold_shift_of_all_cells_V": {"mean": -0.421, "standard_error": 0.082, "cells": 128, "mean_from_the_stack_with_no_layer": -0.207}, "r2SCAN": {"vacuum_step_hafnia_less_silica_eV": -0.512, "slab_gap_eV": 4.008, "highest_filled_state_shares": {"O": 0.94, "Si": 0.0, "Hf": 0.04, "Pm": 0.02}, "lowest_empty_state_shares": {"O": 0.65, "Si": 0.26, "Hf": 0.02, "Pm": 0.07}, "threshold_shift_V": -0.407, "largest_force_left_eV_per_angstrom": 0.947, "dopants": {"Pm": {"effective_coordination_number": 4.68, "oxygen_bond_angstrom": 2.318, "share_of_its_oxygens_on_Si": 0.38, "share_of_its_oxygens_on_Hf": 0.75}}, "Si_O_Si_bridges": 45, "oxygens_on_one_Si": 6, "O_O_bonds": 0}, "structure_from_the_learned_potentials": {"cell_angstrom": [10.5, 10.5, 28.0], "elements": "O Si O Si O O O O O O Si O Si O O O O Si O Si O O O Si O O Si O O O O Si Si Si O O Si O Si O O O O O O O Si Si Si O Si O Si Si O Si O O O O Si O Si Si O O O O O O Si O O Hf O O Hf Hf Hf Hf O Hf O O Hf O Hf Hf Hf Hf O Hf O O O Hf O O Hf Hf O O O O O O O O O O O Hf Hf O O O O O Hf O Hf Hf O Hf Hf O O O Hf O O O O O O O Hf O O O O O O O O O Pm O O Pm O O Pm Pm", "tags": "0111001110100100101001000110011000001110001100011101000001111011111110112112122221121222211112211221122221221212112122212112111222211211111212111111111111", "positions_angstrom": [[3.092, 1.121, 7.625], [0.07, 8.912, 11.473], [5.387, 5.697, 9.693], [5.97, 8.78, 10.926], [2.183, 6.984, 5.834], [3.866, 6.94, 7.875], [1.607, 2.142, 9.684], [10.262, 7.866, 10.253], [2.952, 0.897, 11.566], [9.058, 6.115, 8.543], [2.865, 9.873, 10.851], [5.565, 9.463, 7.467], [1.804, 0.98, 8.591], [0.469, 5.363, 10.381], [3.583, 2.873, 5.811], [0.832, 9.074, 6.473], [9.298, 2.469, 10.359], [8.568, 6.41, 7.033], [2.207, 10.107, 9.396], [7.041, 9.083, 8.028], [3.903, 4.361, 8.108], [9.86, 8.502, 12.825], [1.005, 6.893, 8.146], [4.42, 4.039, 6.594], [9.868, 6.897, 6.144], [2.491, 8.362, 19.105], [6.689, 1.207, 11.804], [9.535, 0.22, 5.464], [8.294, 2.97, 8.094], [0.522, 1.86, 12.155], [4.318, 9.08, 10.853], [8.001, 0.454, 5.997], [0.483, 0.132, 6.199], [3.167, 1.306, 6.02], [6.786, 10.088, 5.259], [8.024, 4.979, 6.41], [1.869, 5.199, 11.235], [5.868, 4.976, 12.403], [6.344, 5.61, 10.981], [7.524, 7.674, 7.275], [7.779, 2.079, 5.819], [0.487, 0.898, 7.646], [6.859, 8.976, 9.593], [2.079, 7.646, 14.708], [7.997, 10.326, 7.526], [5.934, 3.531, 6.801], [3.774, 6.914, 6.23], [7.918, 3.057, 9.745], [1.872, 2.131, 11.286], [1.74, 9.048, 11.702], [7.532, 3.424, 6.742], [5.859, 4.538, 15.148], [3.947, 5.738, 8.981], [5.308, 9.598, 5.87], [4.627, 8.132, 5.519], [0.841, 7.464, 6.622], [4.285, 0.281, 5.452], [6.769, 1.975, 10.34], [6.486, 10.029, 11.845], [10.013, 10.36, 10.9], [9.64, 1.333, 11.466], [4.343, 5.45, 5.766], [10.441, 6.541, 9.347], [5.812, 5.673, 13.932], [7.5, 4.539, 10.385], [1.895, 6.002, 12.632], [2.333, 3.654, 11.63], [2.92, 5.85, 10.197], [8.278, 1.245, 12.371], [1.712, 0.873, 5.388], [2.587, 6.212, 14.141], [5.743, 1.698, 12.981], [3.742, 3.114, 20.734], [6.572, 8.272, 16.983], [7.98, 3.142, 17.033], [8.943, 8.36, 22.688], [1.283, 8.25, 17.162], [10.24, 3.109, 22.317], [2.328, 8.362, 21.216], [4.992, 3.11, 22.318], [6.463, 10.11, 20.926], [6.528, 1.715, 17.58], [5.376, 9.05, 15.593], [8.992, 6.609, 20.731], [8.909, 10.058, 18.632], [8.942, 1.362, 22.688], [10.239, 6.609, 22.316], [10.241, 10.109, 22.317], [7.577, 1.36, 21.213], [1.513, 4.823, 17.095], [2.66, 6.65, 17.167], [3.715, 2.945, 18.646], [5.544, 3.573, 18.024], [8.992, 10.108, 20.731], [3.694, 8.363, 22.692], [6.769, 4.873, 17.066], [2.996, 3.334, 16.862], [3.693, 4.866, 22.693], [2.327, 4.863, 21.217], [3.931, 6.827, 18.633], [6.405, 7.259, 11.369], [0.884, 4.86, 22.739], [3.693, 1.363, 22.691], [8.943, 4.861, 22.689], [1.214, 6.612, 20.928], [0.41, 9.562, 15.964], [8.993, 3.11, 20.73], [6.136, 8.359, 22.737], [7.94, 1.47, 19.151], [6.465, 3.109, 20.928], [0.306, 3.158, 16.84], [4.991, 10.109, 22.318], [0.475, 1.118, 16.009], [7.794, 8.242, 18.984], [6.135, 1.359, 22.739], [7.071, 6.611, 14.146], [1.214, 3.11, 20.929], [1.214, 10.112, 20.928], [7.578, 4.86, 21.213], [5.653, 1.551, 15.801], [2.326, 1.361, 21.217], [9.245, 6.548, 18.52], [0.134, 6.537, 16.766], [7.577, 8.36, 21.214], [3.674, 10.12, 18.643], [2.805, 4.838, 19.01], [8.08, 8.771, 15.62], [3.742, 10.111, 20.733], [4.99, 6.609, 22.317], [6.463, 6.609, 20.926], [3.743, 6.613, 20.733], [7.874, 4.929, 18.983], [2.278, 1.235, 14.93], [0.885, 8.36, 22.741], [10.161, 1.021, 17.992], [2.489, 1.35, 19.107], [9.442, 3.061, 18.43], [8.003, 6.503, 16.886], [10.48, 4.852, 18.683], [0.885, 1.359, 22.741], [10.281, 8.466, 18.523], [6.135, 4.859, 22.739], [5.029, 8.621, 18.48], [4.238, 6.234, 13.972], [5.493, 6.387, 17.452], [2.812, 9.714, 16.917], [4.007, 2.854, 14.752], [2.102, 4.952, 15.038], [7.283, 10.304, 17.376], [3.349, 9.599, 14.707], [9.359, 1.218, 15.036], [4.96, 1.182, 18.661], [9.298, 7.274, 14.675], [7.387, 0.224, 14.654]]}, "structure_after_r2SCAN": {"cell_angstrom": [10.5, 10.5, 28.0], "elements": "O Si O Si O O O O O O Si O Si O O O O Si O Si O O O Si O O Si O O O O Si Si Si O O Si O Si O O O O O O O Si Si Si O Si O Si Si O Si O O O O Si O Si Si O O O O O O Si O O Hf O O Hf Hf Hf Hf O Hf O O Hf O Hf Hf Hf Hf O Hf O O O Hf O O Hf Hf O O O O O O O O O O O Hf Hf O O O O O Hf O Hf Hf O Hf Hf O O O Hf O O O O O O O Hf O O O O O O O O O Pm O O Pm O O Pm Pm", "tags": "0111001110100100101001000110011000001110001100011101000001111011111110112112122221121222211112211221122221221212112122212112111222211211111212111111111111", "positions_angstrom": [[3.092, 1.121, 7.625], [0.009, 8.934, 11.48], [5.438, 5.742, 9.571], [5.967, 8.781, 10.932], [2.183, 6.984, 5.834], [3.866, 6.94, 7.875], [1.583, 2.155, 9.65], [10.19, 7.908, 10.236], [2.909, 0.904, 11.496], [9.058, 6.115, 8.543], [2.814, 9.879, 10.864], [5.565, 9.463, 7.467], [1.804, 0.98, 8.591], [0.473, 5.422, 10.405], [3.583, 2.873, 5.811], [0.832, 9.074, 6.473], [9.359, 2.555, 10.393], [8.568, 6.41, 7.033], [2.208, 10.091, 9.376], [7.041, 9.083, 8.028], [3.903, 4.361, 8.108], [9.733, 8.504, 12.818], [1.005, 6.893, 8.146], [4.42, 4.039, 6.594], [9.868, 6.897, 6.144], [3.146, 7.861, 18.556], [6.714, 1.2, 11.698], [9.535, 0.22, 5.464], [8.294, 2.97, 8.094], [0.551, 1.94, 12.152], [4.303, 9.101, 10.965], [8.001, 0.454, 5.997], [0.483, 0.132, 6.199], [3.167, 1.306, 6.02], [6.786, 10.088, 5.259], [8.024, 4.979, 6.41], [1.9, 5.21, 11.197], [5.865, 4.852, 12.17], [6.388, 5.606, 10.848], [7.524, 7.674, 7.275], [7.779, 2.079, 5.819], [0.487, 0.898, 7.646], [6.828, 9.003, 9.59], [2.446, 7.489, 14.597], [7.997, 10.326, 7.526], [5.934, 3.531, 6.801], [3.774, 6.914, 6.23], [7.973, 3.05, 9.716], [1.881, 2.16, 11.246], [1.669, 9.032, 11.665], [7.532, 3.424, 6.742], [6.071, 4.22, 14.771], [3.947, 5.738, 8.981], [5.308, 9.598, 5.87], [4.627, 8.132, 5.519], [0.841, 7.464, 6.622], [4.285, 0.281, 5.452], [6.904, 1.882, 10.201], [6.557, 9.998, 11.873], [9.966, 10.406, 10.971], [9.655, 1.413, 11.508], [4.343, 5.45, 5.766], [10.428, 6.574, 9.347], [6.055, 5.461, 13.7], [7.554, 4.553, 10.277], [2.009, 6.033, 12.578], [2.364, 3.68, 11.526], [2.943, 5.892, 10.183], [8.251, 1.307, 12.372], [1.712, 0.873, 5.388], [2.956, 6.063, 13.98], [5.498, 1.824, 12.438], [4.405, 2.605, 20.176], [7.296, 7.721, 16.588], [8.563, 2.658, 16.416], [9.606, 7.852, 22.13], [1.913, 7.779, 16.725], [10.903, 2.6, 21.758], [2.991, 7.853, 20.658], [5.655, 2.601, 21.76], [7.126, 9.601, 20.368], [7.21, 1.149, 16.889], [6.255, 8.583, 15.098], [9.655, 6.1, 20.172], [9.792, 9.589, 17.955], [9.605, 0.854, 22.13], [10.902, 6.1, 21.758], [10.904, 9.6, 21.759], [8.24, 0.851, 20.655], [2.112, 4.343, 16.674], [3.309, 6.136, 16.666], [4.355, 2.414, 18.108], [6.141, 3.003, 17.418], [9.655, 9.6, 20.173], [4.357, 7.854, 22.134], [7.349, 4.323, 16.551], [3.456, 2.775, 16.405], [4.356, 4.358, 22.134], [2.99, 4.354, 20.659], [4.577, 6.332, 18.11], [6.394, 7.247, 11.329], [1.547, 4.351, 22.18], [4.356, 0.854, 22.133], [9.606, 4.352, 22.131], [1.878, 6.103, 20.369], [0.779, 9.397, 16.242], [9.656, 2.601, 20.172], [6.799, 7.85, 22.178], [8.516, 0.975, 18.573], [7.128, 2.6, 20.37], [0.786, 2.824, 16.255], [5.654, 9.6, 21.759], [1.145, 0.838, 15.622], [8.46, 7.772, 18.398], [6.798, 0.851, 22.181], [7.482, 6.178, 13.83], [1.877, 2.601, 20.371], [1.877, 9.603, 20.37], [8.241, 4.351, 20.655], [6.387, 0.949, 15.077], [2.99, 0.852, 20.659], [9.901, 6.056, 18.012], [0.722, 6.086, 16.252], [8.24, 7.852, 20.655], [4.351, 9.617, 18.116], [3.46, 4.341, 18.484], [8.984, 8.094, 15.396], [4.405, 9.602, 20.175], [5.654, 6.1, 21.758], [7.126, 6.1, 20.368], [4.406, 6.104, 20.174], [8.484, 4.363, 18.448], [2.941, 0.654, 14.555], [1.548, 7.851, 22.182], [10.862, 0.819, 17.706], [3.158, 0.814, 18.566], [9.962, 2.648, 17.948], [8.662, 5.857, 16.349], [11.122, 4.398, 18.229], [1.548, 0.85, 22.182], [10.974, 7.829, 18.214], [6.798, 4.35, 22.18], [5.7, 8.133, 17.956], [4.598, 6.348, 13.795], [6.186, 5.902, 17.034], [3.501, 9.15, 16.402], [4.642, 2.311, 14.394], [2.657, 4.618, 14.629], [8.116, 9.841, 16.718], [4.218, 9.125, 14.378], [10.098, 0.679, 14.512], [5.585, 0.65, 17.91], [9.736, 6.508, 14.274], [8.336, -0.646, 14.2]]}, "notes_on_the_results": {"known_limit": "Where our DFT code holds a lanthanide's 4f shell in the core, it uses pslibrary's PAW files with an added f projector. That projector was set by agreement with VASP, so a repeat in VASP isn't wholly independent. "}, "run_times": ["melt and quench of 2 cells with the learned potential PET-MAD, 64 runs (154 atoms): 2,827 to 5,290 s each on 4 vCPUs (AMD EPYC).", "r²SCAN relaxation in our DFT code, 128 runs (154 atoms): 116 to 854 s each on 16 vCPUs (AMD EPYC, Intel Xeon).", "HSE06 single point in our DFT code, 4 runs (154 atoms): 492 to 603 s each on 16 vCPUs (AMD EPYC)."]}